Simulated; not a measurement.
{"formula": "AgZn3Al3", "space_group": "P6_3/m", "property": "electric field gradients and quadrupole couplings", "method": {"name": "r²SCAN", "program": "dft", "known_error": "In our tests on 74 crystals, 83 quadrupole couplings of various elements lay typically 10% from the measured ones, and within 25% four times in five, though small ones can be far off."}, "notes": ["The gradients are for atoms at rest. Vzz is the tensor's principal value of largest size. A coupling is the size of eQVzz/h, for the isotope's tabulated quadrupole moment Q (Stone, IAEA, INDC(NDS)-0833, 2021)."], "caution": "Some of these results are doubtful; see the notes after them.", "values": {"sites": {"Ag": {"Vzz_1e21_V_per_m2": 1.82, "asymmetry": 0.0}, "Zn": {"Vzz_1e21_V_per_m2": 1.59, "asymmetry": 0.41, "isotope": "67Zn", "quadrupole_coupling_size_MHz": 4.68, "highest_NQR_line_MHz": 1.36}, "Al": {"Vzz_1e21_V_per_m2": -0.61, "asymmetry": 0.81, "Vzz_axis": "at right angles to c", "isotope": "27Al", "quadrupole_coupling_size_MHz": 2.16, "highest_NQR_line_MHz": 0.59}}}, "structure": {"cell": {"a": 7.285, "c": 4.749}, "sites": [["Ag", "2c", "1/3", "2/3", 0.25], ["Zn", "6h", 0.4775, 0.0988, 0.25], ["Al", "6h", 0.0488, 0.8077, 0.25]], "relaxed_in": "r²SCAN", "starting_structure": "a calculated one from the Alexandria database"}, "ground_state": {"method": "r²SCAN", "program": "dft", "energy_above_hull_meV_per_atom": 77, "magnetic_order": "none"}, "notes_on_the_results": {"notes": ["At Al, a coarser mesh of k-points changes the gradient by 12%.", "By Löwdin's projections, Al's p orbital along the axis of Vzz holds 0.92 electrons, and the two across it 0.83 each on average. These counts move charge from anions to cations, so they compare only between sites with like neighbours, and to about 0.03 electron. In our tests an imbalance of under 0.2 electron followed the gradient poorly.", "At Ag and Zn, a coarser mesh of k-points may change the gradient by up to a quarter, or by 0.04 × 10²¹ V/m² where it is small.", "Where the asymmetry is near 1, Vzz's sign and axis say little."]}, "run_times": {"this_property": ["r²SCAN single point with electric field gradients, 2 runs (14 atoms): 8 s (539 k-points) and 11 s (1,050 k-points) on 16 vCPUs (AMD EPYC).", "r²SCAN single point (14 atoms, 539 k-points): 10 s on 16 vCPUs (AMD EPYC).", "Together these used 7.7 vCPU-minutes."]}}